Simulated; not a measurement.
{"formula": "C16H15N3S2", "space_group": "P-1", "property": "spin–orbit splittings at the band edges", "method": {"name": "r²SCAN with spin–orbit coupling", "program": "dft", "known_error": "In our tests on 11 semiconductors with no atom heavier than tellurium, r²SCAN's split-off energies were typically 5% under the measured ones (in Carrier and Wei, arXiv:cond-mat/0403409), while its gaps are usually too narrow, and its spin splittings have had only one test against measurement (Sakano et al., arXiv:1205.3005)."}, "notes": ["The bands, and so the gap, were made self-consistent with spin–orbit coupling, with no atom moved.", "The crystal has an inversion, which with time reversal keeps every level twofold, so no band's spins are split.", "Coordinates of k are in the reciprocal axes of the conventional cell.", "The remaining notes are on the crystal's structure and ground state.", "In a crystal of molecules, the gap in r²SCAN+rVV10 was typically 35 to 45% narrower than by G₀W₀ in our tests."], "values": {"r²SCAN_gap_without_the_coupling_eV": 2.11, "r²SCAN_gap_with_the_coupling_eV": 2.11, "valence_top_at": "zone-boundary point k = (0.5, 0, 0.5)", "conduction_bottom_at": "zone-boundary point k = (0.5, 0.5, 0)", "valence_spin_splitting_meV": 0, "valence_spin_splitting_coefficient_α_eV_Å": 0, "conduction_spin_splitting_meV": 0, "conduction_spin_splitting_coefficient_α_eV_Å": 0}, "structure": {"cell": {"a": 5.263, "b": 10.16, "c": 14.437, "alpha": 75.03, "beta": 83.38, "gamma": 77.45}, "sites": [["C", "2i", -0.0045, 0.1452, 0.3945], ["C", "2i", 0.0285, 0.1175, 0.8515], ["C", "2i", 0.0411, 0.2686, 0.513], ["C", "2i", 0.1291, 0.1586, 0.4677], ["C", "2i", 0.1832, 0.6341, 0.5195], ["C", "2i", 0.1695, 0.2852, 0.5916], ["C", "2i", 0.2279, 0.7576, 0.6363], ["C", "2i", 0.2374, 0.4399, 0.1937], ["C", "2i", 0.3155, 0.6466, 0.5935], ["C", "2i", 0.2947, 0.3084, 0.1759], ["C", "2i", 0.3142, 0.6336, 0.9104], ["C", "2i", 0.3976, 0.8738, 0.8937], ["C", "2i", 0.3912, 0.2054, 0.6295], ["C", "2i", 0.3865, 0.505, 0.8887], ["C", "2i", 0.4756, 0.7305, 0.8772], ["C", "2i", 0.4944, 0.7643, 0.2956], ["H", "2i", 0.0632, 0.0582, 0.3614], ["H", "2i", 0.0591, 0.4723, 0.235], ["H", "2i", 0.0765, 0.3729, 0.6218], ["H", "2i", 0.135, 0.6591, 0.953], ["H", "2i", 0.1634, 0.2367, 0.2035], ["H", "2i", 0.2537, 0.5487, 0.4851], ["H", "2i", 0.2647, 0.7065, 0.1763], ["H", "2i", 0.3008, 0.0815, 0.4916], ["H", "2i", 0.2645, 0.4274, 0.9129], ["H", "2i", 0.3342, 0.7689, 0.6928], ["H", "2i", 0.321, 0.8728, 0.9675], ["H", "2i", 0.4125, 0.3274, 0.7309], ["H", "2i", 0.4898, 0.5713, 0.6174], ["H", "2i", 0.4422, 0.0699, 0.1241], ["H", "2i", 0.4945, 0.116, 0.6034], ["N", "2i", 0.1827, 0.8024, 0.1928], ["N", "2i", 0.2821, 0.8435, 0.2607], ["N", "2i", 0.3934, 0.5321, 0.1628], ["S", "2i", 0.1346, 0.9614, 0.8151], ["S", "2i", 0.169, 0.1651, 0.9317]], "relaxed_in": "r²SCAN+rVV10", "starting_structure": "a measured one from the Crystallography Open Database"}, "ground_state": {"method": "r²SCAN+rVV10", "program": "dft", "energy_above_hull_meV_per_atom": 234, "magnetic_order": "none"}, "notes_on_the_results": {"notes": ["Without the coupling, neither edge is a threefold level that lies clear of the other bands, so no split-off energy is given."]}, "run_times": {"this_property": ["r²SCAN single point, 2 runs (72 atoms): 5 s (16 k-points) and 17 s (64 k-points) on 16 vCPUs (AMD EPYC).", "r²SCAN single point with band energies, 2 runs (72 atoms, 16 k-points): 18 s (bands at 80 k-points) and 33 s (bands at 29 k-points) on 16 vCPUs.", "r²SCAN+SOC single point with band energies (72 atoms, 16 k-points, with a search for the band edges over many further k-points): 18 s on 16 vCPUs (AMD EPYC).", "Together these used 24 vCPU-minutes."]}}